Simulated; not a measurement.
{"formula": "ScHf3Zr4N8", "space_group": "R-3m", "property": "orbital make-up of the electronic states", "method": {"name": "r²SCAN, with Löwdin's projections of the states", "program": "our DFT code", "known_error": "In our tests on 61 crystals, our DFT code and VASP agreed within 0.05 eV on a centre and 1 point on a share nine times in ten, but another choice of orbitals often changes a share by 10 to 60% of itself, and typically moves a centre by 0.1 eV, or by 0.3 for an early metal's d and 0.7 for a metal's p."}, "notes": ["Our DFT code projects the states on free atoms' orbitals, made orthogonal by Löwdin's method, and our own script averages over energy, so counts and shares are approximate.", "A shell's centre is the mean energy of the middle 80% of its filled states, over all its element's atoms, and its marks are the means around their 10% and 90% points. Its count includes its share of the bonds, so a formally empty shell has one too.", "What a shell has below the lowest energy that is counted, as in the 2s bands of N, O and F, is left out, so its count can be short.", "Energies are from the Fermi level, and states are counted down to −12 eV. A shell may have gaps between its marks, so its centre is a mean and needn't be a level. Weight in a distant band can pull a mark far out, and the centre too.", "Densities of states are of both spins, and are converged to about 5%, except beside narrow peaks and in dips. Those at the Fermi level are averaged over about 0.1 eV, so beside a steep edge they take in its tail.", "The rest of the states lies in shells that aren't named, such as most elements' outer s, or in no orbital, as between the atoms. Most metals' empty p shells aren't projected on, so their neighbours' counts and shares take in part of that weight.", "The d shell of Sc is wide enough to take in part of the neighbours' states, so its weight in the filled states and at the Fermi level can be too high.", "These states are calculated without spin–orbit coupling, which would split Hf 5d."], "structure": {"cell": {"a": 6.426, "c": 15.826}, "sites": [["Sc", "3a", 0, 0, 0], ["Hf", "9e", 0.5, 0, 0], ["Zr", "3b", 0, 0, 0.5], ["Zr", "9d", 0.5, 0, 0.5], ["N", "6c", 0, 0, 0.2536], ["N", "18h", 0.166, 0.834, 0.5865]], "relaxed_in": "r²SCAN", "starting_structure": "a calculated one from the Alexandria database"}, "values": {"filled_shells": {"Sc 3d": {"electrons_per_atom": 1.6, "centre_eV": -4.3, "lower_mark_eV": -6.6, "upper_mark_eV": -0.7}, "Hf 5d": {"electrons_per_atom": 2.3, "centre_eV": -4.88, "lower_mark_eV": -7.1, "upper_mark_eV": -0.8}, "Zr 4d": {"electrons_per_atom": 2.5, "centre_eV": -4.15, "lower_mark_eV": -6.9, "upper_mark_eV": -0.5}, "N 2p": {"electrons_per_atom": 4.2, "centre_eV": -5.4, "lower_mark_eV": -7.0, "upper_mark_eV": -3.7}}, "states_at_the_fermi_level_per_eV_per_atom": 0.31, "mean_states_per_eV_per_atom_in_ranges_from_the_fermi_level": {"−1.5 to 0 eV": 0.21, "−0.3 to 0 eV": 0.29, "0 to 0.3 eV": 0.31, "0 to 1.5 eV": 0.35}, "shares_at_the_fermi_level_percent": {"Zr 4d": 51, "Hf 5d": 22, "N 2p": 17, "Sc 3d": 6, "the rest": 3}, "states_at_the_fermi_level_per_eV_per_atom_of_its_element": {"Sc 3d": 0.31, "Hf 5d": 0.36, "Zr 4d": 0.63, "N 2p": 0.1}}, "ground_state": {"method": "r²SCAN", "program": "our DFT code", "energy_above_hull_meV_per_atom": 31, "magnetic_order": "none"}, "notes_on_the_results": {"notes": ["Within 1.5 eV of the Fermi level the density of states, per eV and atom and averaged over about 0.1 eV, is highest (0.39) at +1.40 eV. Within 1.5 eV of the Fermi level it is lowest (0.14) at the lower end of that range."]}, "run_times": {"this_property": ["Our DFT code, r²SCAN single point with density of states (16 atoms, 7×7×7 k-mesh, 13×13×13 k-mesh for the density of states): 45 s on 16 vCPUs (Intel Xeon)."]}}